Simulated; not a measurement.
{"property": "hyperfine couplings of a paramagnetic defect, as ESR and ENDOR would see them", "host": "wurtzite GaN", "formula": "GaN", "defect": "an interstitial H", "symbol": "H_i", "charge": 0, "spin_S": "1/2", "method": "Every coupling is calculated by DFT, and not measured, in the plane-wave PAW program VASP 6.6.1 (a patched build), with the tensors as in Szász, Hornos, Marsman and Gali (Phys. Rev. B 88, 075202). Each is under its method's name: the screened hybrid HSE06; DD-PBE0, an unscreened hybrid with a share of 1/ε∞ = 0.184 of exact exchange (with ε∞ from r²SCAN in our DFT code); the meta-GGA r²SCAN; or the GGA PBEsol. With less exact exchange a trapped carrier tends to spread further. The cell has 156 sites, on r²SCAN's lattice from our DFT code, with the Γ point alone, a cutoff of 405 eV and the PAW files Ga_d_GW, H and N. The starting structure and the spin came from an earlier search over sites, shapes and spins, in r²SCAN and HSE06 in our DFT code. HSE06 relaxed it at that spin, aiming at forces under 0.05 eV/Å. Each method was then made self-consistent at that one structure and spin, from HSE06's orbitals. To show the one k-point's error, which is probably smaller in the hybrids, PBEsol was also run on a 2×2×2 Monkhorst–Pack mesh. The contact term includes VASP's perturbative term for the core's polarisation at N, which VASP finds with a GGA's potential in every method. It leaves out the frozen core's polarisation at Ga. The calculation is scalar-relativistic, with no spin–orbit coupling, and so has no g shift and no orbital term. It has no vibrations either. Nuclear spins, moments and abundances are from EasySpin's table, after Stone (IAEA INDC(NDS)-0658 and 0650).", "lab_check": "For nuclei other than transition-metal guests' own, the method passed its check against 73 measured couplings of 45 centres: HSE06's median error in a coupling's size was 7%, with 65 within 30%. DD-PBE0's was 7%, r²SCAN's 10% and PBEsol's 19%. HSE06's median error in 16 measured quadrupole couplings' sizes was 8%, and 58 of 71 centres had the point group of their source's model. Signs weren't checked, and many of the measured values were read from abstracts or from others' tables. Another 8 measured centres have no finished calculation.", "known_error": "In tests in HSE06 on a few centres, the largest coupling of the atom with the most spin changed by up to 7% in a cell twice as large (5 centres, in SiC, AlN, Si₃N₄ and HfO₂), by up to 3% with a higher cutoff and finer grids (9 centres), and by under 1% when relaxed further (10). In the first two of those tests, weaker couplings changed by up to 11% and 6%. All of those were at the Γ point. For five more centres in smaller cells of InGaZnO₄, In₂O₃ and ZnO, three of them at a mean-value point, the higher cutoff and finer grids changed none by over 4%. In narrower gaps the spin reaches further, and the errors are larger: for Se⁺ in Si, in PBEsol, 512 sites on a mesh changed the nearest Si's coupling by about 20%, and a weaker one by over a factor of two. Each PAW file was tested on a few small radicals or free ions, against all-electron X2C in PySCF in the same functional, with the coupling's operator by our own code. Each isotope below has VASP's error in a for the worst test with s-like spin, and for the worst with pure p or d spin, whose a comes from polarisation alone, where there was such a test. Those errors are percentages of the all-electron HSE06 value, and a positive one lies on the side away from zero. With p or d spin, much of r²SCAN's and PBEsol's difference from HSE06 in a is this error in the core's treatment, so b and the atoms' spins compare the functionals more fairly. The field gradients weren't tested in that way. Quadrupole couplings of B, Zn, Ga, Ge and In may be somewhat off. Searching 61 defects again, with three times the random moves, found a lower state at 7 of their 183 stable charges (4%).", "definitions": "Couplings are for H = S·A·I, with the state's whole spin S, and include the sign of the isotope's magnetic moment. The isotropic part a is the contact term. The axial part b is half of the dipolar principal value of largest size, so an axial tensor has a + 2b along its axis and a − b across it. At g = 2, 28.0 MHz splits a line by 1 mT. Vzz is the electric field gradient's principal value of largest size, and η is |Vxx − Vyy|/|Vzz|. In the methods other than HSE06, b and Vzz are from the principal values whose axes lie nearest to HSE06's. An atom's spin is the net spin, in electrons, of all the space that is nearer to it than to any other atom, so a vacancy's is shared among its neighbours. The parts by angular momentum are those within its PAW sphere, which misses much of a diffuse orbital and can take in some of a neighbour's. Places are in Å from the defect's middle. They and the axes are in the Cartesian frame of the primitive cell below. A small v is a vacancy.", "notes": ["In the search this charge was never the lowest, at any Fermi level in the gap, so it would be seen only out of equilibrium, as after light or irradiation."], "structure_in_HSE06": {"in_words": "One H lies between the sites, with 3 Ga at 2.05 Å and 6 N at 2.14 to 2.43 Å.", "atoms_as_element_x_y_z_spin": ["H 0.00 0.00 0.00 0.57", "Ga 1.58 -0.92 -0.91 0.00", "Ga 0.00 1.83 -0.91 0.00", "Ga -1.59 -0.91 -0.91 0.00", "N 1.61 -0.93 1.06 0.06", "N 0.00 1.86 1.06 0.06", "N -1.61 -0.93 1.06 0.06", "N -1.61 0.93 -1.57 0.04", "N 0.00 -1.86 -1.57 0.04", "N 1.61 0.93 -1.57 0.04", "Ga 1.60 0.92 1.69 0.00", "Ga 0.00 -1.84 1.69 0.00", "Ga -1.60 0.92 1.69 0.00"]}, "spin_on_all_atoms_by_element": {"HSE06": {"Ga": 0.05, "H": 0.57, "N": 0.38}, "DD-PBE0": {"Ga": 0.06, "H": 0.56, "N": 0.39}, "r²SCAN": {"Ga": 0.05, "H": 0.55, "N": 0.39}, "PBEsol": {"Ga": 0.09, "H": 0.5, "N": 0.41}, "PBEsol on the mesh": {"Ga": 0.08, "H": 0.51, "N": 0.41}}, "isotopes": {"¹H": {"I": "1/2", "γ/2π_MHz/T": 42.577, "natural_abundance_percent": 99.9885, "tests_on_radicals": {"with s-like spin": {"all_electron_a_in_HSE06_MHz": 1440, "VASP's_error_percent": {"HSE06": 0, "r²SCAN": 1, "PBEsol": 0}}}}, "⁶⁹Ga": {"I": "3/2", "γ/2π_MHz/T": 10.248, "Q_barn": 0.171, "natural_abundance_percent": 60.108, "tests_on_radicals": {"with s-like spin": {"all_electron_a_in_HSE06_MHz": 1783, "VASP's_error_percent": {"HSE06": -1, "r²SCAN": -3, "PBEsol": 0}}, "with pure p spin": {"all_electron_a_in_HSE06_MHz": -310, "VASP's_error_percent": {"HSE06": 22, "r²SCAN": 31, "PBEsol": 5}}, "VASP's_error_in_b_in_HSE06_percent": -2}}, "¹⁴N": {"I": "1", "γ/2π_MHz/T": 3.078, "Q_barn": 0.02044, "natural_abundance_percent": 99.632, "tests_on_radicals": {"with s-like spin": {"all_electron_a_in_HSE06_MHz": 127, "VASP's_error_percent": {"HSE06": 2, "r²SCAN": 13, "PBEsol": 5}}, "with pure p spin": {"all_electron_a_in_HSE06_MHz": 26.2, "VASP's_error_percent": {"HSE06": 6, "r²SCAN": 67, "PBEsol": 22}}, "VASP's_error_in_b_in_HSE06_percent": 3}}}, "about_the_shells": "No symmetry was imposed on the runs. The approximate point group has those of the crystal's operations that keep the nearby atoms within 0.07 Å (0.2 Å in a flexible network, if its bonds match), and the main spins and their couplings within 15%, in HSE06 or on a mesh if one was run. Spins and tensors are averaged over it, since the supercell and its k-point often have less symmetry than the defect. Where they split like nuclei by more than that, the group found is too low. A shell is the nuclei of one element that lie about as far from the defect's middle and whose principal values match within about 5% of the largest, by symmetry or by chance. Its values are their mean, and its place, neighbours and axis are those of one of them. Only the defect's own atoms, those with the most spin and the most strongly coupled are given, and none that lies nearly as close to the defect's image in the next cell. The values are for one frozen structure, whose spin can be gathered on fewer atoms than ESR finds. A real centre that hops or tunnels between like distortions shows their average, and one on another of the host's sites may differ.", "approximate_point_group": "C3v", "shells": [{"nucleus": "¹H", "count": 1, "role": "the defect's own and the one with the most spin in HSE06", "place_Å": "0.00 0.00 0.00", "neighbours": "3 Ga at 2.05 Å and 3 N at 2.14 Å", "spin_on_each_atom": {"HSE06": 0.569, "DD-PBE0": 0.557, "r²SCAN": 0.551, "PBEsol": 0.498, "PBEsol on the mesh": 0.51}, "spin_in_its_sphere_in_HSE06": {"s": 0.309, "p": 0.001}, "isotropic_a_MHz": {"HSE06": 1179, "DD-PBE0": 1155, "r²SCAN": 1185, "PBEsol": 999, "PBEsol on the mesh": 1022}, "axial_b_MHz": {"HSE06": 0.78, "DD-PBE0": 0.76, "r²SCAN": 0.76, "PBEsol": 0.57, "PBEsol on the mesh": 0.55}, "principal_values_in_HSE06_MHz": [1181, 1179, 1179]}, {"nucleus": "⁶⁹Ga", "count": 3, "place_Å": "-3.20 -1.85 1.69", "from_the_nearest_atom_with_the_most_spin_Å": 4.06, "neighbours": "4 N at 1.94 to 1.95 Å", "spin_on_each_atom": {"HSE06": 0.013, "DD-PBE0": 0.014, "r²SCAN": 0.014, "PBEsol": 0.015, "PBEsol on the mesh": 0.015}, "spin_in_its_sphere_in_HSE06": {"s": 0.004, "p": 0.01, "d": 0.001}, "isotropic_a_MHz": {"HSE06": 78.9, "DD-PBE0": 82.6, "r²SCAN": 91.2, "PBEsol": 102, "PBEsol on the mesh": 88.7}, "axial_b_MHz": {"HSE06": 6.79, "DD-PBE0": 6.91, "r²SCAN": 7.06, "PBEsol": 7.05, "PBEsol on the mesh": 7.34}, "principal_values_in_HSE06_MHz": [92.5, 72.1, 72.1], "axis_of_b_in_HSE06": "0.83 0.48 -0.27", "quadrupole_coupling_eQVzz/h_MHz": {"HSE06": 2.41, "DD-PBE0": 2.4, "r²SCAN": 2.45, "PBEsol": 2.41, "PBEsol on the mesh": 2.4}, "η_in_HSE06": 0.37}, {"nucleus": "⁶⁹Ga", "count": 3, "place_Å": "-1.59 -0.91 -0.91", "from_the_nearest_atom_with_the_most_spin_Å": 2.05, "neighbours": "4 N at 1.95 to 1.98 Å and 1 H at 2.05 Å", "spin_on_each_atom": {"HSE06": -0.001, "DD-PBE0": 0.0, "r²SCAN": -0.002, "PBEsol": 0.004, "PBEsol on the mesh": 0.004}, "spin_in_its_sphere_in_HSE06": {"s": -0.005, "p": -0.007, "d": 0.012}, "isotropic_a_MHz": {"HSE06": -80.0, "DD-PBE0": -73.9, "r²SCAN": -82.9, "PBEsol": -49.1, "PBEsol on the mesh": -41.6}, "axial_b_MHz": {"HSE06": 3.68, "DD-PBE0": 3.73, "r²SCAN": 3.31, "PBEsol": 4.19, "PBEsol on the mesh": 4.4}, "principal_values_in_HSE06_MHz": [-83.8, -83.5, -72.6], "axis_of_b_in_HSE06": "0.84 0.49 0.22", "quadrupole_coupling_eQVzz/h_MHz": {"HSE06": 5.5, "DD-PBE0": 5.49, "r²SCAN": 5.38, "PBEsol": 5.51, "PBEsol on the mesh": 5.62}, "η_in_HSE06": 0.49}, {"nucleus": "¹⁴N", "count": 3, "place_Å": "-1.61 -0.93 1.06", "from_the_nearest_atom_with_the_most_spin_Å": 2.14, "neighbours": "4 Ga at 1.94 to 1.98 Å and 1 H at 2.14 Å", "spin_on_each_atom": {"HSE06": 0.062, "DD-PBE0": 0.062, "r²SCAN": 0.063, "PBEsol": 0.062, "PBEsol on the mesh": 0.062}, "spin_in_its_sphere_in_HSE06": {"s": 0.007, "p": 0.042}, "isotropic_a_MHz": {"HSE06": 18.1, "DD-PBE0": 17.9, "r²SCAN": 19.7, "PBEsol": 18.3, "PBEsol on the mesh": 15.5}, "core's_part_of_a_in_HSE06_MHz": -2.92, "axial_b_MHz": {"HSE06": 3.31, "DD-PBE0": 3.3, "r²SCAN": 3.37, "PBEsol": 3.1, "PBEsol on the mesh": 3.2}, "principal_values_in_HSE06_MHz": [24.7, 14.8, 14.8], "axis_of_b_in_HSE06": "-0.64 -0.37 0.67", "quadrupole_coupling_eQVzz/h_MHz": {"HSE06": 0.17, "DD-PBE0": 0.18, "r²SCAN": 0.17, "PBEsol": 0.21, "PBEsol on the mesh": 0.17}, "η_in_HSE06": 0.18}, {"nucleus": "¹⁴N", "count": 3, "place_Å": "0.00 -1.86 -1.57", "from_the_nearest_atom_with_the_most_spin_Å": 2.43, "neighbours": "4 Ga at 1.94 to 1.96 Å", "spin_on_each_atom": {"HSE06": 0.044, "DD-PBE0": 0.044, "r²SCAN": 0.045, "PBEsol": 0.044, "PBEsol on the mesh": 0.045}, "spin_in_its_sphere_in_HSE06": {"s": 0.004, "p": 0.031}, "isotropic_a_MHz": {"HSE06": 9.63, "DD-PBE0": 9.51, "r²SCAN": 10.6, "PBEsol": 10.3, "PBEsol on the mesh": 8.1}, "core's_part_of_a_in_HSE06_MHz": -2.23, "axial_b_MHz": {"HSE06": 2.53, "DD-PBE0": 2.51, "r²SCAN": 2.59, "PBEsol": 2.35, "PBEsol on the mesh": 2.46}, "principal_values_in_HSE06_MHz": [14.7, 7.1, 7.09], "axis_of_b_in_HSE06": "0.00 0.80 0.60", "quadrupole_coupling_eQVzz/h_MHz": {"HSE06": -0.08, "DD-PBE0": -0.08, "r²SCAN": -0.09, "PBEsol": -0.07, "PBEsol on the mesh": -0.09}}, {"nucleus": "⁶⁹Ga", "count": 3, "caution": "Some of these results are doubtful; see the notes after them.", "place_Å": "-3.19 1.84 -0.91", "from_the_nearest_atom_with_the_most_spin_Å": 3.8, "neighbours": "4 N at 1.94 to 1.96 Å", "spin_on_each_atom": {"HSE06": 0.002, "DD-PBE0": 0.002, "r²SCAN": 0.002, "PBEsol": 0.003, "PBEsol on the mesh": 0.003}, "spin_in_its_sphere_in_HSE06": {"p": 0.001, "d": 0.001}, "isotropic_a_MHz": {"HSE06": 9.0, "DD-PBE0": 10.6, "r²SCAN": 11.1, "PBEsol": 18.5, "PBEsol on the mesh": 8.37}, "axial_b_MHz": {"HSE06": 1.03, "DD-PBE0": 1.07, "r²SCAN": 1.08, "PBEsol": 1.14, "PBEsol on the mesh": 1.27}, "principal_values_in_HSE06_MHz": [11.1, 8.2, 7.75], "axis_of_b_in_HSE06": "0.70 -0.40 -0.59", "quadrupole_coupling_eQVzz/h_MHz": {"HSE06": 2.78, "DD-PBE0": 2.75, "r²SCAN": 2.76, "PBEsol": 2.56, "PBEsol on the mesh": 2.67}, "η_in_HSE06": 0.17, "notes_on_the_results": {"caution": ["Between the one k-point and the mesh, PBEsol differs by over a third in this shell's largest hyperfine coupling, so every method is rough there."]}}, {"nucleus": "⁶⁹Ga", "count": 3, "caution": "Some of these results are doubtful; see the notes after them.", "place_Å": "0.00 -1.84 -3.51", "from_the_nearest_atom_with_the_most_spin_Å": 3.97, "neighbours": "4 N at 1.95 Å", "spin_on_each_atom": {"HSE06": 0.002, "DD-PBE0": 0.002, "r²SCAN": 0.002, "PBEsol": 0.003, "PBEsol on the mesh": 0.003}, "spin_in_its_sphere_in_HSE06": {"p": 0.001, "d": 0.001}, "isotropic_a_MHz": {"HSE06": 6.01, "DD-PBE0": 7.48, "r²SCAN": 7.6, "PBEsol": 15.0, "PBEsol on the mesh": 4.67}, "axial_b_MHz": {"HSE06": 1.04, "DD-PBE0": 1.08, "r²SCAN": 1.09, "PBEsol": 1.16, "PBEsol on the mesh": 1.25}, "principal_values_in_HSE06_MHz": [8.1, 5.19, 4.73], "axis_of_b_in_HSE06": "0.00 -0.21 0.98", "quadrupole_coupling_eQVzz/h_MHz": {"HSE06": 1.72, "DD-PBE0": 1.7, "r²SCAN": 1.75, "PBEsol": 1.64, "PBEsol on the mesh": 1.6}, "η_in_HSE06": 0.52, "notes_on_the_results": {"caution": ["Between the one k-point and the mesh, PBEsol differs by over a third in this shell's largest hyperfine coupling, so every method is rough there."]}}, {"nucleus": "¹⁴N", "count": 3, "place_Å": "-3.19 -1.84 3.64", "from_the_nearest_atom_with_the_most_spin_Å": 5.18, "neighbours": "4 Ga at 1.94 to 1.95 Å", "spin_on_each_atom": {"HSE06": 0.006, "DD-PBE0": 0.007, "r²SCAN": 0.007, "PBEsol": 0.008, "PBEsol on the mesh": 0.008}, "spin_in_its_sphere_in_HSE06": {"s": 0.001, "p": 0.004}, "isotropic_a_MHz": {"HSE06": 2.07, "DD-PBE0": 2.21, "r²SCAN": 2.67, "PBEsol": 3.25, "PBEsol on the mesh": 1.74}, "core's_part_of_a_in_HSE06_MHz": -0.28, "axial_b_MHz": {"HSE06": 0.34, "DD-PBE0": 0.35, "r²SCAN": 0.37, "PBEsol": 0.38, "PBEsol on the mesh": 0.42}, "principal_values_in_HSE06_MHz": [2.74, 1.75, 1.73], "axis_of_b_in_HSE06": "-0.45 -0.26 0.85", "quadrupole_coupling_eQVzz/h_MHz": {"HSE06": 0.06, "DD-PBE0": 0.06, "r²SCAN": 0.06, "PBEsol": 0.06, "PBEsol on the mesh": 0.05}}], "agreement_between_methods": {"about": "Each is against HSE06. The overlap is 1 − Σ|s − s′|/Σ(|s| + |s′|) over all atoms, and is 1 where their spins are the same. The counts and the mean are over the shells above that have a principal value of 5 MHz or more in HSE06, and the mean is of the changes' sizes, in the principal value whose axis lies nearest to that of HSE06's largest.", "DD-PBE0": {"overlap_of_the_atoms'_spins": 0.99, "shells_with_the_same_sign_of_a": "7 of 7", "same_strongest_shell": true, "mean_change_in_the_largest_principal_value_percent": 7}, "r²SCAN": {"overlap_of_the_atoms'_spins": 0.98, "shells_with_the_same_sign_of_a": "7 of 7", "same_strongest_shell": true, "mean_change_in_the_largest_principal_value_percent": 10}, "PBEsol": {"overlap_of_the_atoms'_spins": 0.93, "shells_with_the_same_sign_of_a": "7 of 7", "same_strongest_shell": true, "mean_change_in_the_largest_principal_value_percent": 41}}, "host_crystal": {"space_group": "P6_3mc", "primitive_cell_Å": ["3.1839 0.0000 0.0000", "-1.5920 2.7574 0.0000", "0.0000 0.0000 5.1846"], "supercell_matrix": [[3, -1, 1], [-2, -3, 2], [1, -2, -2]], "nearest_image_Å": 12.6}, "run_times": ["a rough start in PBEsol or PBEsol+U, an HSE06 relaxation, and the couplings in HSE06 and then in the three other methods, and in PBEsol on a mesh, in VASP (157 atoms): 3,638 s on 32 vCPUs (Intel Xeon)."]}